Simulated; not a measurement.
{"formula": "VWPd6", "space_group": "P-6m2", "property": "magnetic moments under pressure", "method": {"name": "r²SCAN, from cells of slightly less and more volume with the shape and atoms relaxed, at 0 K", "program": "dft", "known_error": "In our tests of r²SCAN on three strongly magnetic metals, the net moment's fall with pressure was within 12% of the measured one in two of them, but three times too small in YFe₂, and in 29 crystals whose d ln m/d ln V was 1 or more, another meta-GGA found no magnetic order in half, and typically differed by a factor of two in the rest."}, "notes": ["The values leave out spin–orbit coupling.", "The remaining notes are on the crystal's structure and ground state.", "r²SCAN can give a metal moments that are too large, or that the real one lacks, and can choose the wrong order."], "caution": "The crystal's structure or ground state is in some doubt; see the notes after the results.", "structure": {"cell": {"a": 5.473, "c": 4.539}, "sites": [["V", "1a", 0, 0, 0], ["W", "1d", "1/3", "2/3", 0.5], ["Pd", "3j", 0.4968, 0.5032, 0], ["Pd", "3k", 0.8356, 0.1644, 0.5]], "relaxed_in": "r²SCAN", "starting_structure": "a calculated one from the Open Quantum Materials Database"}, "values": {"log_moment_slope_with_log_volume": 1.72, "hydrostatic_bulk_modulus_GPa": 212}, "ground_state": {"method": "r²SCAN", "program": "dft", "energy_above_hull_meV_per_atom": 49, "magnetic_order": "ferromagnetic", "kind_of_order_is_decided_in_this_method": false}, "notes_on_the_results": {"notes": ["With 2% less and more volume (steps of 0.02 in ln V), and the shape and atoms relaxed, in the same magnetic order, the pressure changes by +4.47 and −4.02 GPa, which is a bulk modulus of 212 GPa. Each 1% of volume changes a by 0.34% and c by 0.33%.", "The integral of the spin density's size, which is 0.33 μB per atom, changes by −3.40% when squeezed and by +3.48% when stretched, so d ln m/d ln V is 1.72. The net moment changes by −0.019 and +0.015 μB per formula unit.", "The remaining notes are on the crystal's structure and ground state.", "The magnetic order is undecided, since the lowest states are too close to rank with confidence."]}, "run_times": {"this_property": ["r²SCAN relaxation in a fixed cell, 5 runs (8 atoms, 891 k-points, spin-polarised): from 14 s (1 step) to 40 s (3 steps) on 16 vCPUs, summing to 2.1 min."]}}